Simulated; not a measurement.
{"formula": "Hf2Zr3Zn", "space_group": "P4/mmm", "property": "electric field gradients and quadrupole couplings", "method": {"name": "r²SCAN", "program": "dft", "known_error": "In our tests on 74 crystals, 83 quadrupole couplings of various elements lay typically 10% from the measured ones, and within 25% four times in five, though small ones can be far off."}, "notes": ["The gradients are for atoms at rest. Vzz is the tensor's principal value of largest size. A coupling is the size of eQVzz/h, for the isotope's tabulated quadrupole moment Q (Stone, IAEA, INDC(NDS)-0833, 2021). A site's number counts its element's sites in the structure's order.", "Spin–orbit coupling is left out, which can move the gradients at and beside Hf. In our tests it moved some heavy elements' by next to nothing, and Bi's in Bi₂Se₃ by over half."], "caution": "Some of these results are doubtful; see the notes after them.", "structure": {"cell": {"a": 3.216, "c": 12.49}, "sites": [["Hf", "2g", 0, 0, 0.1803], ["Zr", "1c", 0.5, 0.5, 0], ["Zr", "2h", 0.5, 0.5, 0.3536], ["Zn", "1b", 0, 0, 0.5]], "relaxed_in": "r²SCAN", "starting_structure": "a calculated one from the Alexandria database"}, "values": {"sites": {"Hf": {"Vzz_1e21_V_per_m2": 1.74, "asymmetry": 0.0, "isotope": "177Hf", "quadrupole_coupling_size_MHz": 142, "highest_NQR_line_MHz": 30.3}, "Zr1": {"Vzz_1e21_V_per_m2": -1.48, "asymmetry": 0.0, "isotope": "91Zr", "quadrupole_coupling_size_MHz": 6.28, "highest_NQR_line_MHz": 1.89}, "Zr2": {"Vzz_1e21_V_per_m2": 0.06, "asymmetry": 0.0, "isotope": "91Zr", "quadrupole_coupling_size_MHz": 0.264, "highest_NQR_line_MHz": 0.079}, "Zn": {"Vzz_1e21_V_per_m2": -1.86, "asymmetry": 0.0, "Vzz_axis": "along c", "isotope": "67Zn", "quadrupole_coupling_size_MHz": 5.49, "highest_NQR_line_MHz": 1.65}}}, "ground_state": {"method": "r²SCAN", "program": "dft", "energy_above_hull_meV_per_atom": 57, "magnetic_order": "none"}, "notes_on_the_results": {"notes": ["At Hf, Zr1 and Zr2, a coarser mesh of k-points may change the gradient by up to a quarter, or by 0.04 × 10²¹ V/m² where it is small."]}, "run_times": {"this_property": ["r²SCAN single point with electric field gradients (6 atoms, 3,240 k-points): 14 s on 16 vCPUs (AMD EPYC).", "r²SCAN single point with electric field gradients (6 atoms, 1,452 k-points): 27 s on 4 vCPUs (AMD EPYC).", "Together these used 5.5 vCPU-minutes."]}}